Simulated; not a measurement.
{"formula": "Ga3AlP4", "space_group": "P-43m", "property": "Pockels effect", "method": {"name": "r²SCAN perturbation theory for χ⁽²⁾, the Raman tensors, the Born charges and the vibrations at Γ, in a clamped cell at 0 K and at low optical frequency", "program": "The DFT code, with our own scripts for combining those by Veithen, Gonze and Ghosez's formula", "known_error": "In our tests on ten bulk crystals with gaps over 1.5 eV in r²SCAN, a main entry was typically 16% from the measured one and 0.6 to 1.3 times it, but three or four times off against films of AlN and GaN, and other entries were rougher."}, "notes": ["r is in Voigt's notation, with x, y and z along a, b and c. Symmetry gives the entries that aren't listed, and all change sign in the inverted crystal.", "Each largest value is over all polarisations of the light and directions of the field. The field's sense, which isn't given, is the one that makes r positive, and its parts' signs follow that.", "A field E changes the refractive index n by −n³rE/2.", "A direction in square brackets is a lattice vector's.", "The remaining notes are on the crystal's structure and ground state.", "The gap in r²SCAN is typically 20 to 30% too narrow, by our tests."], "structure": {"cell": {"a": 5.46}, "sites": [["Ga", "3c", 0, 0.5, 0.5], ["Al", "1a", 0, 0, 0], ["P", "4e", 0.25, 0.25, 0.25]], "relaxed_in": "r²SCAN", "starting_structure": "an ordered model of a disordered alloy, made by putting other elements into a structure from the Materials Project or the Crystallography Open Database and relaxing it with the learned potential PET-OMat"}, "values": {"largest_r_pm_per_V": 1.47, "largest_n3r_pm_per_V": 38.6, "largest_n3r_over_the_permittivity_along_the_field_pm_per_V": 3.53, "of_the_largest_r": {"light_polarised": "along [111]", "field": "along [111]", "electrons_part_pm_per_V": 2.05, "ions_part_pm_per_V": -0.58, "clamped_permittivity_along_the_field": 10.9, "vibrations_that_give_most": [{"frequency_cm-1": 353, "part_pm_per_V": -0.47, "kinetic_energy": "75% on P and 25% on Ga"}, {"frequency_cm-1": 434, "part_pm_per_V": -0.12, "kinetic_energy": "55% on Al and 45% on P"}]}, "r_pm_per_V": {"r41": -1.27}, "electrons_parts_pm_per_V": {"r41": -1.78}, "ions_parts_pm_per_V": {"r41": 0.51}, "refractive_index": 2.973}, "ground_state": {"method": "r²SCAN", "program": "dft", "energy_above_hull_meV_per_atom": 3, "magnetic_order": "none"}, "notes_on_the_results": {"notes": ["The electrons' response keeps r²SCAN's own gap, which is about 1.9 eV on its k-mesh, though a mesh can miss the band edges. The cell is clamped, as above its acoustic resonances, so the part that a piezoelectric strain adds is left out.", "The product n³r is largest for about the same light and field as r.", "The ratio of n³r to the clamped permittivity along the field is largest for about the same light and field as r."]}, "run_times": {"this_property": ["r²SCAN DFPT Raman tensors and χ⁽²⁾ with their ground state (8 atoms, 5×5×5 k-mesh, 6×6×6 k-mesh for the density and further k-points of its own for the field's response): 37 s on 16 vCPUs (AMD EPYC).", "r²SCAN DFPT Γ-point phonons, permittivity and Born charges with their ground state (8 atoms, 5×5×5 k-mesh, 5×5×5 k-mesh for the density and further k-points of its own for the field's response): 19 s on 16 vCPUs (AMD EPYC).", "Together these used 15 vCPU-minutes."]}}